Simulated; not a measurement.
{"formula": "BaLa2Rh", "space_group": "R-3m", "property": "Bader charges", "method": {"name": "r²SCAN, with Bader's analysis of the density", "program": "our DFT code", "known_error": "In our tests on over 100 crystals, our DFT code's and VASP's mean charges of an element differed by 0.01 e in the median, and by about 0.3 e at most, in perchlorates, where our DFT code's match a calculation with all the electrons."}, "notes": ["A Bader charge is not an oxidation state: in a salt it's usually smaller, and in an alloy it also counts how the atoms share the space.", "Our own script averages the atoms' charges, and gives any maximum of the density on a bond between two like atoms of a non-metal or metalloid to those atoms."], "caution": "Some of these results are doubtful; see the notes after them.", "values": {"mean_charges_e": null}, "structure": {"cell": {"a": 4.247, "c": 31.14}, "sites": [["Ba", "3a", 0, 0, 0], ["La", "6c", 0, 0, 0.215], ["Rh", "3b", 0, 0, 0.5]], "relaxed_in": "r²SCAN", "starting_structure": "a calculated one from the Alexandria database"}, "ground_state": {"method": "r²SCAN", "program": "our DFT code", "energy_above_hull_meV_per_atom": 43, "magnetic_order": "antiferromagnetic"}, "notes_on_the_results": {"notes": ["A run for this analysis departs from the ground state's: a moment differs by 0.18 μB. So one of the two isn't converged, or they are in different states. For that reason its figures, which follow, don't count as the crystal's values.", "Bader charges, in e, as each element's mean: Ba +0.24, La +0.84 and Rh −1.91.", "The atoms' regions have mean volumes, in Å³, of: Ba 53.0, La 37.6 and Rh 34.1.", "The remaining notes are on the crystal's structure and ground state.", "Another structure of this formula, one from Alexandria in space group R3m, lies 18 meV per atom below the crystal.", "DFT often gives a metal weak moments that the real one lacks, so this one's may not be real."]}, "run_times": {"this_property": ["Our DFT code, r²SCAN single point with Bader charges, 2 runs (8 atoms, 968 k-points, spin-polarised): 60 s to 2.0 min each on 16 vCPUs."]}}